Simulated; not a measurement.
{"material": "amorphous Er₀.₆Ga₀.₄O₁.₅ on GaN", "family": "amorphous insulators on GaN and silicon carbide", "design": {"channel": "GaN", "host": "Er", "guest": "Ga", "share": 0.4, "nitrogen": 0}, "what": "one periodic stack of amorphous Er₀.₆Ga₀.₄O₁.₅ and GaN(0001), with two interfaces", "formula": "Er28Ga138H18N120O78", "method": "Quenched from the melt with the learned potential PET-MAD, and partly relaxed in r²SCAN (our DFT code) with the channel's inner planes held. The barriers use this stack's line-up, HSE06 edges for the channel, and dielectric-dependent PBE0 edges for the vibrating glass. The channel is two mirrored halves, whose backs are capped with hydrogen and face each other across a gap.", "check_against_measurements": {"summary": "Barriers for holes were compared with 18 photoemission values from three groups, mostly of simple oxides on GaN. A change of insulator within one group's values was 0.63 eV off, against 1.03 eV for predicting no change, but among the metal oxides alone it was hardly better than predicting no change. Barriers for electrons failed the same check (1.6 eV off, no better than no change), and oxynitrides, the interface's own dipole and the other properties are unchecked.", "properties": {"barrier for holes": {"bar": "missed, with an error in a change of 0.63 eV, where 0.5 was allowed and predicting no change gives 1.03", "least_change_taken_as_resolved": "0.65 eV"}}, "failed": {"barrier for electrons": "an error in a change of 1.63 eV, against a bar of 0.50 and 1.60 for predicting no change"}}, "known_limit": "Against 12 measured cases on GaN and SiC, ten of this method's conduction edges were within about 0.8 eV, as often high as low. MgO's was about 3 eV too low, and that of an oxide of Al and Ti 1.5 eV too high. So a change in the barrier for electrons between insulators was no better than predicting none. Where our DFT code holds a lanthanide's 4f shell in the core, it uses pslibrary's PAW files with an added f projector. That projector was set by agreement with VASP, so a repeat in VASP isn't wholly independent.", "caveats": ["The learned potential treated Er as Y. DFT has Er with its 4f shell in the core, so the edges leave out any 4f levels.", "By our own rule, a cell is partly crystallised if its cations' strongest Bragg peak is over half a perfect crystal's. Glassy ones have 0.15 to 0.4 of it, and some lie between.", "The hybrid's gaps of these glasses can miss those of real films by about 2 eV either way. Silica's is 9.9 eV against a measured 8.9 (Afanas'ev and Stesmans, 2000), and MgO's barriers on GaN are 2.3 eV for holes and 0.1 for electrons, against a measured 1.2 and 2.8 (Supardan and colleagues, 2019)."], "quench_ps": 13.8, "partly_crystallised": false, "strongest_bragg_peak_of_the_cations": 0.29, "barriers_ev": {"electrons": 0.715, "holes": 1.561}, "r2scan_gap_at_one_k_point_ev": 2.255, "largest_force_left_ev_angstrom": 0.053, "structure_from_learned_potential": {"lattice_angstrom": [[9.567, 5.524, 0.0], [-9.567, 5.524, 0.0], [0.0, 0.0, 46.956]], "sites_fractional": [["Ga", 0.0074, 0.5009, 0.5968], ["Ga", 0.1662, 0.8312, 0.599], ["Ga", 0.0003, 0.0018, 0.5988], ["Ga", 0.1708, 0.3346, 0.593], ["Ga", 0.3389, 0.6733, 0.5952], ["Ga", 0.3358, 0.1672, 0.5971], ["Ga", 0.4986, 0.5022, 0.5992], ["Ga", 0.6692, 0.8353, 0.5973], ["Ga", 0.4993, 0.0003, 0.5956], ["Ga", 0.6646, 0.3335, 0.5969], ["Ga", 0.8284, 0.663, 0.601], ["Ga", 0.8343, 0.1686, 0.5962], ["N", 0.1696, 0.6701, 0.5834], ["N", 0.3303, 0.9965, 0.5835], ["N", 0.1666, 0.1621, 0.5833], ["N", 0.337, 0.5048, 0.5829], ["N", 0.5056, 0.8379, 0.5825], ["N", 0.4997, 0.337, 0.5839], ["N", 0.6663, 0.6668, 0.5846], ["N", 0.8368, 0.002, 0.5841], ["N", 0.6673, 0.1677, 0.5834], ["N", 0.8363, 0.5008, 0.5852], ["N", 0.9972, 0.8321, 0.5865], ["N", 0.0014, 0.3336, 0.5823], ["Ga", 0.1669, 0.6675, 0.542], ["Ga", 0.3323, 0.999, 0.5422], ["Ga", 0.1664, 0.1647, 0.5419], ["Ga", 0.3352, 0.5013, 0.5416], ["Ga", 0.5013, 0.8341, 0.5416], ["Ga", 0.4998, 0.3341, 0.5424], ["Ga", 0.6667, 0.6664, 0.543], ["Ga", 0.8341, 0.0001, 0.5423], ["Ga", 0.6668, 0.1669, 0.5419], ["Ga", 0.8337, 0.5007, 0.543], ["Ga", 0.9992, 0.8329, 0.5435], ["Ga", 0.9997, 0.3337, 0.5414], ["N", 0.0, 0.5, 0.5286], ["N", 0.1667, 0.8333, 0.5286], ["N", 0.0, 0.0, 0.5286], ["N", 0.1667, 0.3333, 0.5286], ["N", 0.3333, 0.6667, 0.5286], ["N", 0.3333, 0.1667, 0.5286], ["N", 0.5, 0.5, 0.5286], ["N", 0.6667, 0.8333, 0.5286], ["N", 0.5, 0.0, 0.5286], ["N", 0.6667, 0.3333, 0.5286], ["N", 0.8333, 0.6667, 0.5286], ["N", 0.8333, 0.1667, 0.5286], ["Ga", 0.0, 0.5, 0.4869], ["Ga", 0.1667, 0.8333, 0.4869], ["Ga", 0.0, 0.0, 0.4869], ["Ga", 0.1667, 0.3333, 0.4869], ["Ga", 0.3333, 0.6667, 0.4869], ["Ga", 0.3333, 0.1667, 0.4869], ["Ga", 0.5, 0.5, 0.4869], ["Ga", 0.6667, 0.8333, 0.4869], ["Ga", 0.5, 0.0, 0.4869], ["Ga", 0.6667, 0.3333, 0.4869], ["Ga", 0.8333, 0.6667, 0.4869], ["Ga", 0.8333, 0.1667, 0.4869], ["N", 0.1667, 0.6667, 0.4733], ["N", 0.3333, 1.0, 0.4733], ["N", 0.1667, 0.1667, 0.4733], ["N", 0.3333, 0.5, 0.4733], ["N", 0.5, 0.8333, 0.4733], ["N", 0.5, 0.3333, 0.4733], ["N", 0.6667, 0.6667, 0.4733], ["N", 0.8333, 1.0, 0.4733], ["N", 0.6667, 0.1667, 0.4733], ["N", 0.8333, 0.5, 0.4733], ["N", 0.0, 0.8333, 0.4733], ["N", 1.0, 0.3333, 0.4733], ["Ga", 0.1667, 0.6667, 0.4316], ["Ga", 0.3333, 1.0, 0.4316], ["Ga", 0.1667, 0.1667, 0.4316], ["Ga", 0.3333, 0.5, 0.4316], ["Ga", 0.5, 0.8333, 0.4316], ["Ga", 0.5, 0.3333, 0.4316], ["Ga", 0.6667, 0.6667, 0.4316], ["Ga", 0.8333, 1.0, 0.4316], ["Ga", 0.6667, 0.1667, 0.4316], ["Ga", 0.8333, 0.5, 0.4316], ["Ga", 0.0, 0.8333, 0.4316], ["Ga", 1.0, 0.3333, 0.4316], ["N", 0.0, 0.5, 0.418], ["N", 0.1667, 0.8333, 0.418], ["N", 0.0, 0.0, 0.418], ["N", 0.1667, 0.3333, 0.418], ["N", 0.3333, 0.6667, 0.418], ["N", 0.3333, 0.1667, 0.418], ["N", 0.5, 0.5, 0.418], ["N", 0.6667, 0.8333, 0.418], ["N", 0.5, 0.0, 0.418], ["N", 0.6667, 0.3333, 0.418], ["N", 0.8333, 0.6667, 0.418], ["N", 0.8333, 0.1667, 0.418], ["Ga", 0.0, 0.5, 0.3763], ["Ga", 0.1667, 0.8333, 0.3763], ["Ga", 0.0, 0.0, 0.3763], ["Ga", 0.1667, 0.3333, 0.3763], ["Ga", 0.3333, 0.6667, 0.3763], ["Ga", 0.3333, 0.1667, 0.3763], ["Ga", 0.5, 0.5, 0.3763], ["Ga", 0.6667, 0.8333, 0.3763], ["Ga", 0.5, 0.0, 0.3763], ["Ga", 0.6667, 0.3333, 0.3763], ["Ga", 0.8333, 0.6667, 0.3763], ["Ga", 0.8333, 0.1667, 0.3763], ["N", 0.1667, 0.6667, 0.3627], ["N", 0.3333, 1.0, 0.3627], ["N", 0.1667, 0.1667, 0.3627], ["N", 0.3333, 0.5, 0.3627], ["N", 0.5, 0.8333, 0.3627], ["N", 0.5, 0.3333, 0.3627], ["N", 0.6667, 0.6667, 0.3627], ["N", 0.8333, 1.0, 0.3627], ["N", 0.6667, 0.1667, 0.3627], ["N", 0.8333, 0.5, 0.3627], ["N", 0.0, 0.8333, 0.3627], ["N", 1.0, 0.3333, 0.3627], ["H", 0.3333, 1.0, 0.3409], ["H", 0.1667, 0.1667, 0.3409], ["H", 0.3333, 0.5, 0.3409], ["H", 0.5, 0.8333, 0.3409], ["H", 0.6667, 0.6667, 0.3409], ["H", 0.6667, 0.1667, 0.3409], ["H", 0.8333, 0.5, 0.3409], ["H", 0.0, 0.8333, 0.3409], ["H", 1.0, 0.3333, 0.3409], ["Ga", 0.0011, 0.5006, 0.9989], ["Ga", 0.1694, 0.8332, 0.0002], ["Ga", 0.0003, 0.0001, 0.0084], ["Ga", 0.1669, 0.334, 0.9974], ["Ga", 0.3329, 0.6648, 0.0001], ["Ga", 0.3334, 0.1649, 0.999], ["Ga", 0.4994, 0.4945, 0.9994], ["Ga", 0.6631, 0.8249, 0.9973], ["Ga", 0.5026, 0.9993, 0.0018], ["Ga", 0.6684, 0.3289, 0.9964], ["Ga", 0.8324, 0.6631, 0.0003], ["Ga", 0.8362, 0.1682, 0.0014], ["N", 0.1672, 0.6667, 0.0139], ["N", 0.3339, 0.9996, 0.014], ["N", 0.1675, 0.1683, 0.0137], ["N", 0.333, 0.4968, 0.0131], ["N", 0.502, 0.8305, 0.0136], ["N", 0.5011, 0.3289, 0.0128], ["N", 0.6651, 0.664, 0.0134], ["N", 0.829, 0.9938, 0.0134], ["N", 0.6695, 0.1674, 0.0142], ["N", 0.8332, 0.4967, 0.0131], ["N", 0.0013, 0.8325, 0.0142], ["N", 0.0034, 0.3347, 0.0137], ["Ga", 0.1667, 0.6661, 0.0551], ["Ga", 0.3334, 0.0003, 0.0552], ["Ga", 0.1695, 0.1699, 0.0558], ["Ga", 0.3335, 0.4995, 0.0546], ["Ga", 0.5003, 0.8326, 0.055], ["Ga", 0.5012, 0.333, 0.0543], ["Ga", 0.666, 0.6664, 0.0548], ["Ga", 0.8301, 0.9987, 0.0559], ["Ga", 0.6669, 0.168, 0.0552], ["Ga", 0.8329, 0.4983, 0.0545], ["Ga", 0.0002, 0.831, 0.0562], ["Ga", 0.0015, 0.3345, 0.0549], ["N", 0.0, 0.5, 0.0689], ["N", 0.1667, 0.8333, 0.0689], ["N", 0.0, 0.0, 0.0689], ["N", 0.1667, 0.3333, 0.0689], ["N", 0.3333, 0.6667, 0.0689], ["N", 0.3333, 0.1667, 0.0689], ["N", 0.5, 0.5, 0.0689], ["N", 0.6667, 0.8333, 0.0689], ["N", 0.5, 0.0, 0.0689], ["N", 0.6667, 0.3333, 0.0689], ["N", 0.8333, 0.6667, 0.0689], ["N", 0.8333, 0.1667, 0.0689], ["Ga", 0.0, 0.5, 0.1106], ["Ga", 0.1667, 0.8333, 0.1106], ["Ga", 0.0, 0.0, 0.1106], ["Ga", 0.1667, 0.3333, 0.1106], ["Ga", 0.3333, 0.6667, 0.1106], ["Ga", 0.3333, 0.1667, 0.1106], ["Ga", 0.5, 0.5, 0.1106], ["Ga", 0.6667, 0.8333, 0.1106], ["Ga", 0.5, 0.0, 0.1106], ["Ga", 0.6667, 0.3333, 0.1106], ["Ga", 0.8333, 0.6667, 0.1106], ["Ga", 0.8333, 0.1667, 0.1106], ["N", 0.1667, 0.6667, 0.1243], ["N", 0.3333, 1.0, 0.1243], ["N", 0.1667, 0.1667, 0.1243], ["N", 0.3333, 0.5, 0.1243], ["N", 0.5, 0.8333, 0.1243], ["N", 0.5, 0.3333, 0.1243], ["N", 0.6667, 0.6667, 0.1243], ["N", 0.8333, 1.0, 0.1243], ["N", 0.6667, 0.1667, 0.1243], ["N", 0.8333, 0.5, 0.1243], ["N", 0.0, 0.8333, 0.1243], ["N", 1.0, 0.3333, 0.1243], ["Ga", 0.1667, 0.6667, 0.1659], ["Ga", 0.3333, 1.0, 0.1659], ["Ga", 0.1667, 0.1667, 0.1659], ["Ga", 0.3333, 0.5, 0.1659], ["Ga", 0.5, 0.8333, 0.1659], ["Ga", 0.5, 0.3333, 0.1659], ["Ga", 0.6667, 0.6667, 0.1659], ["Ga", 0.8333, 1.0, 0.1659], ["Ga", 0.6667, 0.1667, 0.1659], ["Ga", 0.8333, 0.5, 0.1659], ["Ga", 0.0, 0.8333, 0.1659], ["Ga", 1.0, 0.3333, 0.1659], ["N", 0.0, 0.5, 0.1796], ["N", 0.1667, 0.8333, 0.1796], ["N", 0.0, 0.0, 0.1796], ["N", 0.1667, 0.3333, 0.1796], ["N", 0.3333, 0.6667, 0.1796], ["N", 0.3333, 0.1667, 0.1796], ["N", 0.5, 0.5, 0.1796], ["N", 0.6667, 0.8333, 0.1796], ["N", 0.5, 0.0, 0.1796], ["N", 0.6667, 0.3333, 0.1796], ["N", 0.8333, 0.6667, 0.1796], ["N", 0.8333, 0.1667, 0.1796], ["Ga", 0.0, 0.5, 0.2212], ["Ga", 0.1667, 0.8333, 0.2212], ["Ga", 0.0, 0.0, 0.2212], ["Ga", 0.1667, 0.3333, 0.2212], ["Ga", 0.3333, 0.6667, 0.2212], ["Ga", 0.3333, 0.1667, 0.2212], ["Ga", 0.5, 0.5, 0.2212], ["Ga", 0.6667, 0.8333, 0.2212], ["Ga", 0.5, 0.0, 0.2212], ["Ga", 0.6667, 0.3333, 0.2212], ["Ga", 0.8333, 0.6667, 0.2212], ["Ga", 0.8333, 0.1667, 0.2212], ["N", 0.1667, 0.6667, 0.2349], ["N", 0.3333, 1.0, 0.2349], ["N", 0.1667, 0.1667, 0.2349], ["N", 0.3333, 0.5, 0.2349], ["N", 0.5, 0.8333, 0.2349], ["N", 0.5, 0.3333, 0.2349], ["N", 0.6667, 0.6667, 0.2349], ["N", 0.8333, 1.0, 0.2349], ["N", 0.6667, 0.1667, 0.2349], ["N", 0.8333, 0.5, 0.2349], ["N", 0.0, 0.8333, 0.2349], ["N", 1.0, 0.3333, 0.2349], ["H", 0.3333, 1.0, 0.2566], ["H", 0.1667, 0.1667, 0.2566], ["H", 0.3333, 0.5, 0.2566], ["H", 0.5, 0.8333, 0.2566], ["H", 0.6667, 0.6667, 0.2566], ["H", 0.6667, 0.1667, 0.2566], ["H", 0.8333, 0.5, 0.2566], ["H", 0.0, 0.8333, 0.2566], ["H", 1.0, 0.3333, 0.2566], ["Er", 0.9093, 0.602, 0.8755], ["O", 0.9936, 0.5704, 0.7428], ["O", 0.309, 0.5815, 0.7403], ["O", 0.9821, 0.9428, 0.7558], ["O", 0.4357, 0.4003, 0.7516], ["Ga", 0.8333, 0.7841, 0.838], ["O", 0.4701, 0.4686, 0.9052], ["Ga", 0.8093, 0.798, 0.7662], ["O", 0.2324, 0.6653, 0.686], ["O", 0.6563, 0.1667, 0.6814], ["Ga", 0.9813, 0.4007, 0.7489], ["Er", 0.1833, 0.0016, 0.6642], ["O", 0.5581, 0.8498, 0.6887], ["O", 0.5142, 0.9752, 0.9044], ["Ga", 0.5343, 0.8171, 0.7791], ["O", 0.5121, 0.0062, 0.9631], ["Er", 0.2346, 0.7206, 0.7324], ["O", 0.1867, 0.3282, 0.6316], ["O", 0.1783, 0.1458, 0.8493], ["O", 0.3841, 0.0887, 0.6859], ["O", 0.3109, 0.6451, 0.839], ["O", 0.8388, 0.6898, 0.9072], ["O", 0.8003, 0.6491, 0.6397], ["O", 0.0423, 0.4293, 0.7873], ["O", 0.0149, 0.3003, 0.8474], ["O", 0.9986, 0.851, 0.6973], ["O", 0.346, 0.1462, 0.6353], ["Er", 0.7952, 0.8883, 0.6756], ["Er", 0.9866, 0.3264, 0.934], ["Er", 0.4722, 0.6376, 0.9342], ["Ga", 0.7231, 0.0078, 0.825], ["O", 0.0798, 0.0443, 0.9078], ["O", 0.8416, 0.1272, 0.7979], ["Er", 0.2015, 0.9877, 0.8727], ["Ga", 0.2616, 0.1993, 0.8144], ["O", 0.0402, 0.601, 0.8367], ["Er", 0.6291, 0.0357, 0.7159], ["O", 0.6758, 0.3308, 0.9574], ["O", 0.6812, 0.6766, 0.6906], ["Ga", 0.1036, 0.9643, 0.7276], ["O", 0.1927, 0.7476, 0.7865], ["Er", 0.8387, 0.6185, 0.7097], ["O", 0.6378, 0.4253, 0.6904], ["Er", 0.6773, 0.0121, 0.938], ["O", 0.4057, 0.3878, 0.8158], ["Er", 0.9915, 0.8434, 0.9334], ["O", 0.5609, 0.0797, 0.792], ["O", 0.8398, 0.7278, 0.7991], ["Ga", 0.5097, 0.8496, 0.6515], ["Er", 0.9642, 0.5965, 0.7929], ["O", 0.8208, 0.16, 0.903], ["Er", 0.9881, 0.1287, 0.8765], ["O", 0.7034, 0.4131, 0.8891], ["Er", 0.1769, 0.6706, 0.933], ["Ga", 0.0074, 0.2756, 0.8102], ["O", 0.8477, 0.1612, 0.9629], ["Er", 0.6055, 0.5123, 0.7927], ["O", 0.1867, 0.1409, 0.7094], ["O", 0.1373, 0.3241, 0.9002], ["O", 0.3334, 0.6659, 0.9609], ["O", 0.6548, 0.8204, 0.9566], ["Er", 0.2866, 0.4486, 0.7765], ["Ga", 0.6382, 0.5394, 0.66], ["O", 0.147, 0.8146, 0.6394], ["O", 0.9422, 0.5515, 0.6821], ["Ga", 0.5102, 0.15, 0.6553], ["Er", 0.446, 0.2701, 0.7139], ["O", 0.5062, 0.6372, 0.7775], ["Er", 0.8318, 0.3464, 0.6625], ["O", 0.1665, 0.8372, 0.9073], ["O", 0.8385, 0.678, 0.9621], ["O", 0.7219, 0.6296, 0.7478], ["O", 0.5259, 0.1678, 0.7435], ["O", 0.2411, 0.9319, 0.7394], ["Er", 0.5243, 0.4127, 0.8647], ["O", 0.82, 0.9418, 0.8468], ["O", 0.1666, 0.8373, 0.9609], ["Ga", 0.2229, 0.7336, 0.824], ["O", 0.8054, 0.2398, 0.7464], ["Er", 0.2862, 0.5079, 0.6603], ["O", 0.7395, 0.4136, 0.7864], ["O", 0.0188, 0.5052, 0.9601], ["O", 0.5616, 0.8451, 0.8171], ["O", 0.3307, 0.9086, 0.844], ["Ga", 0.0222, 0.2045, 0.6484], ["Er", 0.6843, 0.5007, 0.9344], ["Ga", 0.1011, 0.6526, 0.6602], ["O", 0.9952, 0.8182, 0.8549], ["O", 0.3567, 0.4263, 0.6969], ["O", 0.6705, 0.8584, 0.6362], ["O", 0.4849, 0.507, 0.6389], ["Er", 0.6302, 0.1885, 0.8849], ["O", 0.3437, 0.6667, 0.8994], ["Er", 0.1645, 0.4933, 0.8708], ["O", 0.0881, 0.3155, 0.7409], ["Ga", 0.4722, 0.0796, 0.8254], ["O", 0.5172, 0.2277, 0.8477], ["O", 0.5013, 0.4906, 0.9602], ["Ga", 0.1735, 0.3028, 0.7087], ["Ga", 0.3865, 0.0131, 0.7666], ["O", 0.8602, 0.1907, 0.6355], ["O", 0.3627, 0.6949, 0.6343], ["O", 0.8324, 0.0385, 0.7097], ["Er", 0.3599, 0.0127, 0.9358], ["O", 0.0035, 0.0268, 0.6419], ["O", 0.0655, 0.3164, 0.6804], ["Er", 0.4641, 0.8294, 0.865], ["O", 0.625, 0.0606, 0.8488], ["O", 0.4951, 0.9943, 0.6353], ["Er", 0.9137, 0.0986, 0.7539], ["O", 0.0403, 0.4995, 0.6354], ["Ga", 0.6711, 0.2414, 0.771], ["Er", 0.2797, 0.2701, 0.9262], ["O", 0.7103, 0.8915, 0.7608], ["O", 0.4513, 0.8815, 0.7524], ["O", 0.1329, 0.2281, 0.7926], ["O", 0.1627, 0.3238, 0.9583], ["O", 0.3311, 0.087, 0.7988], ["O", 0.0282, 0.5187, 0.9003], ["O", 0.6928, 0.596, 0.843], ["Er", 0.5123, 0.6038, 0.7271], ["O", 0.6514, 0.3161, 0.6361], ["O", 0.3894, 0.1586, 0.901], ["O", 0.3091, 0.149, 0.9603]]}, "structure_after_r2scan": {"lattice_angstrom": [[9.567, 5.524, 0.0], [-9.567, 5.524, 0.0], [0.0, 0.0, 46.956]], "sites_fractional": [["Ga", 0.007, 0.5012, 0.5975], ["Ga", 0.1651, 0.831, 0.5999], ["Ga", 0.0, 0.002, 0.5993], ["Ga", 0.1708, 0.3357, 0.5935], ["Ga", 0.3383, 0.6734, 0.596], ["Ga", 0.3348, 0.1671, 0.5979], ["Ga", 0.4974, 0.503, 0.5999], ["Ga", 0.6694, 0.8359, 0.5978], ["Ga", 0.4991, 0.0013, 0.596], ["Ga", 0.6648, 0.3339, 0.5978], ["Ga", 0.8263, 0.6626, 0.6015], ["Ga", 0.8335, 0.1686, 0.5964], ["N", 0.1692, 0.6705, 0.5839], ["N", 0.3295, 0.9965, 0.5839], ["N", 0.1664, 0.1631, 0.5837], ["N", 0.3367, 0.5056, 0.5832], ["N", 0.505, 0.8382, 0.583], ["N", 0.4995, 0.3373, 0.5846], ["N", 0.6652, 0.667, 0.5848], ["N", 0.8367, 0.0023, 0.5843], ["N", 0.6669, 0.1684, 0.5836], ["N", 0.8361, 0.5012, 0.5856], ["N", 0.9965, 0.8321, 0.587], ["N", 0.0012, 0.3341, 0.5826], ["Ga", 0.1669, 0.6677, 0.5424], ["Ga", 0.3321, 0.9989, 0.5425], ["Ga", 0.1664, 0.1649, 0.5421], ["Ga", 0.3352, 0.5015, 0.5419], ["Ga", 0.5012, 0.8342, 0.5419], ["Ga", 0.4999, 0.3344, 0.5428], ["Ga", 0.6665, 0.6663, 0.5432], ["Ga", 0.8341, 0.0001, 0.5425], ["Ga", 0.6667, 0.1672, 0.5421], ["Ga", 0.8337, 0.5007, 0.5433], ["Ga", 0.9991, 0.8328, 0.5437], ["Ga", 0.9997, 0.3338, 0.5416], ["N", 0.0, 0.5, 0.5286], ["N", 0.1667, 0.8333, 0.5286], ["N", 0.0, 0.0, 0.5286], ["N", 0.1667, 0.3333, 0.5286], ["N", 0.3333, 0.6667, 0.5286], ["N", 0.3333, 0.1667, 0.5286], ["N", 0.5, 0.5, 0.5286], ["N", 0.6667, 0.8333, 0.5286], ["N", 0.5, 0.0, 0.5286], ["N", 0.6667, 0.3333, 0.5286], ["N", 0.8333, 0.6667, 0.5286], ["N", 0.8333, 0.1667, 0.5286], ["Ga", 0.0, 0.5, 0.4869], ["Ga", 0.1667, 0.8333, 0.4869], ["Ga", 0.0, 0.0, 0.4869], ["Ga", 0.1667, 0.3333, 0.4869], ["Ga", 0.3333, 0.6667, 0.4869], ["Ga", 0.3333, 0.1667, 0.4869], ["Ga", 0.5, 0.5, 0.4869], ["Ga", 0.6667, 0.8333, 0.4869], ["Ga", 0.5, 0.0, 0.4869], ["Ga", 0.6667, 0.3333, 0.4869], ["Ga", 0.8333, 0.6667, 0.4869], ["Ga", 0.8333, 0.1667, 0.4869], ["N", 0.1667, 0.6667, 0.4733], ["N", 0.3333, 1.0, 0.4733], ["N", 0.1667, 0.1667, 0.4733], ["N", 0.3333, 0.5, 0.4733], ["N", 0.5, 0.8333, 0.4733], ["N", 0.5, 0.3333, 0.4733], ["N", 0.6667, 0.6667, 0.4733], ["N", 0.8333, 1.0, 0.4733], ["N", 0.6667, 0.1667, 0.4733], ["N", 0.8333, 0.5, 0.4733], ["N", 0.0, 0.8333, 0.4733], ["N", 1.0, 0.3333, 0.4733], ["Ga", 0.1667, 0.6667, 0.4316], ["Ga", 0.3333, 1.0, 0.4316], ["Ga", 0.1667, 0.1667, 0.4316], ["Ga", 0.3333, 0.5, 0.4316], ["Ga", 0.5, 0.8333, 0.4316], ["Ga", 0.5, 0.3333, 0.4316], ["Ga", 0.6667, 0.6667, 0.4316], ["Ga", 0.8333, 1.0, 0.4316], ["Ga", 0.6667, 0.1667, 0.4316], ["Ga", 0.8333, 0.5, 0.4316], ["Ga", 0.0, 0.8333, 0.4316], ["Ga", 1.0, 0.3333, 0.4316], ["N", 0.0, 0.5, 0.418], ["N", 0.1667, 0.8333, 0.418], ["N", 0.0, 0.0, 0.418], ["N", 0.1667, 0.3333, 0.418], ["N", 0.3333, 0.6667, 0.418], ["N", 0.3333, 0.1667, 0.418], ["N", 0.5, 0.5, 0.418], ["N", 0.6667, 0.8333, 0.418], ["N", 0.5, 0.0, 0.418], ["N", 0.6667, 0.3333, 0.418], ["N", 0.8333, 0.6667, 0.418], ["N", 0.8333, 0.1667, 0.418], ["Ga", 0.0, 0.5, 0.3763], ["Ga", 0.1667, 0.8333, 0.3763], ["Ga", 0.0, 0.0, 0.3763], ["Ga", 0.1667, 0.3333, 0.3763], ["Ga", 0.3333, 0.6667, 0.3763], ["Ga", 0.3333, 0.1667, 0.3763], ["Ga", 0.5, 0.5, 0.3763], ["Ga", 0.6667, 0.8333, 0.3763], ["Ga", 0.5, 0.0, 0.3763], ["Ga", 0.6667, 0.3333, 0.3763], ["Ga", 0.8333, 0.6667, 0.3763], ["Ga", 0.8333, 0.1667, 0.3763], ["N", 0.1667, 0.6667, 0.3627], ["N", 0.3333, 1.0, 0.3627], ["N", 0.1667, 0.1667, 0.3627], ["N", 0.3333, 0.5, 0.3627], ["N", 0.5, 0.8333, 0.3627], ["N", 0.5, 0.3333, 0.3627], ["N", 0.6667, 0.6667, 0.3627], ["N", 0.8333, 1.0, 0.3627], ["N", 0.6667, 0.1667, 0.3627], ["N", 0.8333, 0.5, 0.3627], ["N", 0.0, 0.8333, 0.3627], ["N", 1.0, 0.3333, 0.3627], ["H", 0.3333, 1.0, 0.3409], ["H", 0.1667, 0.1667, 0.3409], ["H", 0.3333, 0.5, 0.3409], ["H", 0.5, 0.8333, 0.3409], ["H", 0.6667, 0.6667, 0.3409], ["H", 0.6667, 0.1667, 0.3409], ["H", 0.8333, 0.5, 0.3409], ["H", 0.0, 0.8333, 0.3409], ["H", 1.0, 0.3333, 0.3409], ["Ga", 0.0001, 0.5, 0.9984], ["Ga", 0.1682, 0.8327, 0.9999], ["Ga", 0.9997, 0.0004, 0.0079], ["Ga", 0.1658, 0.3333, 0.9971], ["Ga", 0.3313, 0.6646, 0.9998], ["Ga", 0.3322, 0.165, 0.9985], ["Ga", 0.4995, 0.4959, 0.9994], ["Ga", 0.661, 0.8251, 0.997], ["Ga", 0.5012, 0.0006, 0.0012], ["Ga", 0.668, 0.3312, 0.9968], ["Ga", 0.8315, 0.6644, 1.0], ["Ga", 0.8344, 0.168, 0.0009], ["N", 0.1659, 0.6661, 0.0136], ["N", 0.3328, 0.9998, 0.0137], ["N", 0.1672, 0.1685, 0.0136], ["N", 0.332, 0.497, 0.0128], ["N", 0.5005, 0.8313, 0.0132], ["N", 0.4998, 0.3294, 0.0127], ["N", 0.6648, 0.6656, 0.0134], ["N", 0.8278, 0.9939, 0.013], ["N", 0.6683, 0.1679, 0.0139], ["N", 0.8337, 0.4987, 0.013], ["N", 0.001, 0.833, 0.0139], ["N", 0.002, 0.334, 0.0133], ["Ga", 0.1664, 0.666, 0.0549], ["Ga", 0.3333, 0.0003, 0.055], ["Ga", 0.1695, 0.1699, 0.0556], ["Ga", 0.3332, 0.4995, 0.0545], ["Ga", 0.5001, 0.8327, 0.0547], ["Ga", 0.5009, 0.333, 0.0543], ["Ga", 0.666, 0.6667, 0.0547], ["Ga", 0.8298, 0.9987, 0.0556], ["Ga", 0.6667, 0.168, 0.055], ["Ga", 0.8332, 0.4988, 0.0544], ["Ga", 0.0002, 0.8311, 0.056], ["Ga", 0.0012, 0.3345, 0.0547], ["N", 0.0, 0.5, 0.0689], ["N", 0.1667, 0.8333, 0.0689], ["N", 0.0, 0.0, 0.0689], ["N", 0.1667, 0.3333, 0.0689], ["N", 0.3333, 0.6667, 0.0689], ["N", 0.3333, 0.1667, 0.0689], ["N", 0.5, 0.5, 0.0689], ["N", 0.6667, 0.8333, 0.0689], ["N", 0.5, 0.0, 0.0689], ["N", 0.6667, 0.3333, 0.0689], ["N", 0.8333, 0.6667, 0.0689], ["N", 0.8333, 0.1667, 0.0689], ["Ga", 0.0, 0.5, 0.1106], ["Ga", 0.1667, 0.8333, 0.1106], ["Ga", 0.0, 0.0, 0.1106], ["Ga", 0.1667, 0.3333, 0.1106], ["Ga", 0.3333, 0.6667, 0.1106], ["Ga", 0.3333, 0.1667, 0.1106], ["Ga", 0.5, 0.5, 0.1106], ["Ga", 0.6667, 0.8333, 0.1106], ["Ga", 0.5, 0.0, 0.1106], ["Ga", 0.6667, 0.3333, 0.1106], ["Ga", 0.8333, 0.6667, 0.1106], ["Ga", 0.8333, 0.1667, 0.1106], ["N", 0.1667, 0.6667, 0.1243], ["N", 0.3333, 1.0, 0.1243], ["N", 0.1667, 0.1667, 0.1243], ["N", 0.3333, 0.5, 0.1243], ["N", 0.5, 0.8333, 0.1243], ["N", 0.5, 0.3333, 0.1243], ["N", 0.6667, 0.6667, 0.1243], ["N", 0.8333, 1.0, 0.1243], ["N", 0.6667, 0.1667, 0.1243], ["N", 0.8333, 0.5, 0.1243], ["N", 0.0, 0.8333, 0.1243], ["N", 1.0, 0.3333, 0.1243], ["Ga", 0.1667, 0.6667, 0.1659], ["Ga", 0.3333, 1.0, 0.1659], ["Ga", 0.1667, 0.1667, 0.1659], ["Ga", 0.3333, 0.5, 0.1659], ["Ga", 0.5, 0.8333, 0.1659], ["Ga", 0.5, 0.3333, 0.1659], ["Ga", 0.6667, 0.6667, 0.1659], ["Ga", 0.8333, 1.0, 0.1659], ["Ga", 0.6667, 0.1667, 0.1659], ["Ga", 0.8333, 0.5, 0.1659], ["Ga", 0.0, 0.8333, 0.1659], ["Ga", 1.0, 0.3333, 0.1659], ["N", 0.0, 0.5, 0.1796], ["N", 0.1667, 0.8333, 0.1796], ["N", 0.0, 0.0, 0.1796], ["N", 0.1667, 0.3333, 0.1796], ["N", 0.3333, 0.6667, 0.1796], ["N", 0.3333, 0.1667, 0.1796], ["N", 0.5, 0.5, 0.1796], ["N", 0.6667, 0.8333, 0.1796], ["N", 0.5, 0.0, 0.1796], ["N", 0.6667, 0.3333, 0.1796], ["N", 0.8333, 0.6667, 0.1796], ["N", 0.8333, 0.1667, 0.1796], ["Ga", 0.0, 0.5, 0.2212], ["Ga", 0.1667, 0.8333, 0.2212], ["Ga", 0.0, 0.0, 0.2212], ["Ga", 0.1667, 0.3333, 0.2212], ["Ga", 0.3333, 0.6667, 0.2212], ["Ga", 0.3333, 0.1667, 0.2212], ["Ga", 0.5, 0.5, 0.2212], ["Ga", 0.6667, 0.8333, 0.2212], ["Ga", 0.5, 0.0, 0.2212], ["Ga", 0.6667, 0.3333, 0.2212], ["Ga", 0.8333, 0.6667, 0.2212], ["Ga", 0.8333, 0.1667, 0.2212], ["N", 0.1667, 0.6667, 0.2349], ["N", 0.3333, 1.0, 0.2349], ["N", 0.1667, 0.1667, 0.2349], ["N", 0.3333, 0.5, 0.2349], ["N", 0.5, 0.8333, 0.2349], ["N", 0.5, 0.3333, 0.2349], ["N", 0.6667, 0.6667, 0.2349], ["N", 0.8333, 1.0, 0.2349], ["N", 0.6667, 0.1667, 0.2349], ["N", 0.8333, 0.5, 0.2349], ["N", 0.0, 0.8333, 0.2349], ["N", 1.0, 0.3333, 0.2349], ["H", 0.3333, 1.0, 0.2566], ["H", 0.1667, 0.1667, 0.2566], ["H", 0.3333, 0.5, 0.2566], ["H", 0.5, 0.8333, 0.2566], ["H", 0.6667, 0.6667, 0.2566], ["H", 0.6667, 0.1667, 0.2566], ["H", 0.8333, 0.5, 0.2566], ["H", 0.0, 0.8333, 0.2566], ["H", 1.0, 0.3333, 0.2566], ["Er", 0.8997, 0.5896, 0.8751], ["O", 0.9903, 0.5678, 0.7428], ["O", 0.3123, 0.5841, 0.7417], ["O", 0.9776, 0.9461, 0.7561], ["O", 0.4228, 0.3917, 0.7509], ["Ga", 0.8293, 0.7795, 0.839], ["O", 0.4611, 0.4615, 0.9056], ["Ga", 0.807, 0.7962, 0.7667], ["O", 0.2206, 0.6575, 0.6878], ["O", 0.6562, 0.1765, 0.6835], ["Ga", 0.9741, 0.3962, 0.7491], ["Er", 0.1795, 0.9995, 0.6649], ["O", 0.5616, 0.8624, 0.6885], ["O", 0.5077, 0.9793, 0.9043], ["Ga", 0.5271, 0.8095, 0.779], ["O", 0.5078, 0.0095, 0.9624], ["Er", 0.2297, 0.7158, 0.7344], ["O", 0.185, 0.3328, 0.6322], ["O", 0.1663, 0.1387, 0.8497], ["O", 0.3802, 0.0864, 0.6863], ["O", 0.2988, 0.6438, 0.8411], ["O", 0.8413, 0.6785, 0.9076], ["O", 0.7935, 0.647, 0.6401], ["O", 0.0267, 0.4241, 0.7877], ["O", 0.0114, 0.3007, 0.8483], ["O", 0.9947, 0.8501, 0.6979], ["O", 0.3413, 0.1442, 0.6361], ["Er", 0.7878, 0.8944, 0.6769], ["Er", 0.9835, 0.3213, 0.9341], ["Er", 0.4651, 0.6338, 0.9344], ["Ga", 0.7137, 0.9979, 0.8252], ["O", 0.0669, 0.0357, 0.9076], ["O", 0.8385, 0.1205, 0.7993], ["Er", 0.1906, 0.9828, 0.8731], ["Ga", 0.2548, 0.197, 0.8153], ["O", 0.0254, 0.5975, 0.8357], ["Er", 0.6243, 0.039, 0.7167], ["O", 0.6779, 0.3403, 0.9582], ["O", 0.6801, 0.6858, 0.6914], ["Ga", 0.0994, 0.9637, 0.7282], ["O", 0.1852, 0.7377, 0.7863], ["Er", 0.8333, 0.6226, 0.7093], ["O", 0.6222, 0.434, 0.6927], ["Er", 0.6691, 0.0111, 0.9377], ["O", 0.4047, 0.3835, 0.8166], ["Er", 0.9914, 0.8376, 0.9323], ["O", 0.5537, 0.0819, 0.7926], ["O", 0.8354, 0.7248, 0.8], ["Ga", 0.5087, 0.8506, 0.6516], ["Er", 0.9572, 0.5904, 0.7922], ["O", 0.8155, 0.1577, 0.9029], ["Er", 0.982, 0.1263, 0.8765], ["O", 0.6951, 0.4061, 0.8896], ["Er", 0.1731, 0.6673, 0.9326], ["Ga", 0.0017, 0.2754, 0.811], ["O", 0.8402, 0.1578, 0.9622], ["Er", 0.6068, 0.5167, 0.7958], ["O", 0.1844, 0.1398, 0.7095], ["O", 0.1298, 0.3176, 0.9005], ["O", 0.3272, 0.6613, 0.9606], ["O", 0.643, 0.8201, 0.956], ["Er", 0.288, 0.4422, 0.776], ["Ga", 0.6321, 0.5461, 0.661], ["O", 0.144, 0.8148, 0.6406], ["O", 0.928, 0.5449, 0.682], ["Ga", 0.5092, 0.1507, 0.6562], ["Er", 0.4381, 0.2664, 0.7139], ["O", 0.5051, 0.6306, 0.7781], ["Er", 0.8332, 0.3415, 0.6628], ["O", 0.1679, 0.8384, 0.9076], ["O", 0.8357, 0.682, 0.9618], ["O", 0.7205, 0.6278, 0.7482], ["O", 0.5189, 0.169, 0.7436], ["O", 0.2345, 0.9269, 0.74], ["Er", 0.5211, 0.4048, 0.8661], ["O", 0.8113, 0.9347, 0.848], ["O", 0.1645, 0.8331, 0.9605], ["Ga", 0.2104, 0.7276, 0.8243], ["O", 0.7967, 0.2339, 0.7477], ["Er", 0.2778, 0.508, 0.6612], ["O", 0.732, 0.4141, 0.7872], ["O", 0.0186, 0.5011, 0.9595], ["O", 0.5479, 0.8391, 0.8173], ["O", 0.3186, 0.9049, 0.8446], ["Ga", 0.0218, 0.2041, 0.6485], ["Er", 0.6815, 0.5017, 0.9345], ["Ga", 0.0924, 0.6504, 0.6617], ["O", 0.9867, 0.8105, 0.8572], ["O", 0.3473, 0.4272, 0.6971], ["O", 0.6704, 0.8589, 0.6368], ["O", 0.4791, 0.5103, 0.6395], ["Er", 0.6332, 0.1838, 0.8842], ["O", 0.3384, 0.6654, 0.9002], ["Er", 0.1609, 0.4884, 0.8721], ["O", 0.0821, 0.3116, 0.7416], ["Ga", 0.4608, 0.0759, 0.8257], ["O", 0.5123, 0.2209, 0.8494], ["O", 0.5066, 0.4988, 0.9604], ["Ga", 0.1658, 0.2993, 0.7091], ["Ga", 0.3821, 0.0131, 0.7667], ["O", 0.8587, 0.1891, 0.6357], ["O", 0.3597, 0.6944, 0.6353], ["O", 0.8229, 0.0379, 0.7115], ["Er", 0.3526, 0.0102, 0.9349], ["O", 0.0048, 0.0277, 0.6426], ["O", 0.0569, 0.3128, 0.6808], ["Er", 0.4501, 0.8289, 0.8653], ["O", 0.6173, 0.0516, 0.8494], ["O", 0.4974, 0.9977, 0.6357], ["Er", 0.9033, 0.0955, 0.7552], ["O", 0.0397, 0.5001, 0.6363], ["Ga", 0.6633, 0.2429, 0.7714], ["Er", 0.2717, 0.2626, 0.9251], ["O", 0.7077, 0.8899, 0.7628], ["O", 0.4471, 0.8811, 0.7529], ["O", 0.1311, 0.2328, 0.7937], ["O", 0.1574, 0.3182, 0.9581], ["O", 0.3218, 0.0825, 0.7994], ["O", 0.0256, 0.517, 0.8999], ["O", 0.6858, 0.5879, 0.8433], ["Er", 0.509, 0.5916, 0.7279], ["O", 0.6541, 0.3145, 0.6371], ["O", 0.3686, 0.152, 0.901], ["O", 0.3059, 0.1472, 0.9598]]}, "definitions": "The barrier for holes is the channel's valence edge less the insulator's, and that for electrons is the insulator's conduction edge less the channel's. By our own rule, the glass's valence edge passes over one filled level for every 20 anions, which in oxides usually puts it 0.2 to 0.7 eV under the highest, and with nitrogen can put it further. Its conduction edge passes over up to as many empty levels that are spread over fewer than ten atoms.", "run_times": ["r²SCAN and HSE06 on the channel's crystal in our DFT code (4 atoms): 11 s on 16 vCPUs (Intel Xeon).", "melt, quench and vibrations of the glass with PET-MAD, 6 runs (105 atoms): 1,356 to 2,950 s each on 4 vCPUs (AMD EPYC, Intel Xeon).", "r²SCAN relaxation of the glass in our DFT code, 6 runs (105 atoms): 217 to 968 s each on 16 vCPUs (AMD EPYC).", "levels of the glass in our DFT code, once with HSE06 and twice with dielectric-dependent PBE0, 6 runs (105 atoms): 283 to 918 s each on 16 vCPUs (AMD EPYC, Intel Xeon).", "melt and quench of the insulator on the channel with PET-MAD, 10 runs (292 atoms): 757 to 2,540 s each on 16 vCPUs (AMD EPYC, Intel Xeon).", "r²SCAN relaxation of the stack in our DFT code, 10 runs (382 atoms): 482 to 837 s each on 16 vCPUs (AMD EPYC, Intel Xeon)."]}